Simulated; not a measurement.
{"step": "CH3CH2C* → CH3CHC* + H*", "face": "Mo₃Si(110)", "about": "Part of a network of reactions for the thermal atomic layer deposition of Mo3Si on itself. The slab was cut from the crystal at rev-vdW-DF2's lattice (a = 4.891 Å), and is 6.7 Å thick, with its lowest 44% of atoms held and Si outermost. In rev-vdW-DF2 it had the lowest surface energy of 15 endings of 5 low-index faces that aren't polar, each in its smallest cell, at chemical potentials midway between those of the film's equilibria with its two neighbouring solids. In rev-vdW-DF2's tests of this slab with Cl, CO and an adatom, a finer k-mesh than the energies' moved an energy of adsorption by up to 0.008 eV (0.5%), a wider cell (where the site was the same) by 0.005 eV (0.3%), and more held layers by 0.05 eV (3.1%), where the percentages are of those energies' mean size.", "method": "Plane-wave PAW DFT in our DFT code. rev-vdW-DF2 made the structures and vibrations, from starts that learned potentials proposed, and r²SCAN+rVV10, optB88-vdW and RPBE are single points on those structures. optB88-vdW is close kin to rev-vdW-DF2, so their agreement shows little, and RPBE has no dispersion, so it binds large fragments too weakly. A star marks what is adsorbed. Each fragment is alone in its cell on a clean face, where a film that grows is crowded and rough. Energies are electronic, with no zero-point energy unless they say so. The slab is Mo48Si24, with its lowest 32 atoms held, in a cell of 1.35 nm² by 25 Å, with a dipole correction. Its k-mesh is 2×2 shifted for structures and 3×3 shifted for energies, which are extrapolated from a Gaussian smearing of 0.2 eV. Each energy had a search for lower electronic states. rev-vdW-DF2's also tested for a magnet, and the other methods have spin only where it found one. Wavenumbers are with the slab held still, so by the reduced mass the stretch of a bond to one of its atoms is too low, by up to about half where that atom is much the lighter. Reactants and products are each at their lowest found, and apart, from runs that aren't among those timed here. Atoms count as bonded within 1.22 times the sum of their covalent radii plus 0.1 Å, and hollows of different stacking aren't told apart.", "search": "The learned potential PET-MAD began 18 scans and 40 guesses with the bonds half made, and refined the lowest, which it also tried at 24 other places. Another learned potential climbed from 32 copies of the lowest tops. DFT tried 3 of the lowest paths, and a lower one may exist. Moves between sites and conformers are taken to be faster than the step. One calculator jumped between all these structures, which is the likely cause of any warning on its trajectory's energy.", "known_errors": ["Against 15 barriers of small molecules on Ru, Rh, Ir and NiAl, derived from measurements (three are those of functionals that match molecular beams, one of them RPBE), the mean absolute error was 0.41 eV (46% of the mean size) in rev-vdW-DF2, 0.50 (55%) in r²SCAN+rVV10, 0.35 (39%) in optB88-vdW and 0.16 (18%) in RPBE. On average rev-vdW-DF2 put the 7 from the gas 0.56 eV (77%) too low, the 5 splittings on the surface 0.29 eV (31%) too low and the 3 recombinations 0.28 eV (22%) too high. In rev-vdW-DF2, 29 differences between them of over 0.2 eV (0.87 on average) were 58% off, and 86% had the right sign. So rev-vdW-DF2 missed our pass mark (0.2 eV and 25%, with differences under 50% off and 85% right in sign). RPBE met it. Trends between faces are barely tested. No measured case had a halogen, a precursor or a large ligand, or was on Mo or a silicide.", "A random 162 steps were searched again on PET-MAD alone, about three times as hard and from another seed. In rev-vdW-DF2 its top was over 0.1 eV lower (about 14% of a typical barrier) in 24, and that much higher in 11. Only 10 of the lower ones were converged saddles that lead to the products, and those were at most 0.5 eV lower.", "As a test of the program alone, VASP made r²SCAN+rVV10 single points on the same structures for 1099 steps of smaller fragments without spin. Its barriers differed from our DFT code's by a mean 0.004 eV (0.6% of their mean size), and by at most 0.03."], "outcome": "The top is a saddle that was converged on DFT's forces, with a negative curvature along its mode. DFT relaxations from its two sides gave the structures before and after it. Those could stop at 0.05 eV/Å, so either may be a shelf and no true minimum.", "top_above_the_reactants_eV": {"rev-vdW-DF2": 0.48, "r²SCAN+rVV10": 0.49, "optB88-vdW": 0.53, "RPBE": 0.65, "range": "0.17 eV, 32% of their mean size (0.05 eV without RPBE)"}, "reaction_energy_eV": {"rev-vdW-DF2": 0.19, "r²SCAN+rVV10": 0.19, "optB88-vdW": 0.24, "RPBE": 0.4, "range": "0.21 eV, 82% of their mean size (0.05 eV without RPBE)", "signs": "agree"}, "rates": {"about": "By transition-state theory, at kT/h over the highest in free energy of the top and the two sides, with no tunnelling, diffusion or count of equivalent paths. Where two fragments meet, a constant is per site, and is to be multiplied by both coverages. The adsorbate's atoms vibrate harmonically on a rigid slab, with imaginary modes and those under 50 cm⁻¹ raised to that, which understates the entropy of what is loosely bound.", "°C": [200, 300, 400], "forward": {"rev-vdW-DF2_zero_point_change_to_the_top_eV": -0.13, "rev-vdW-DF2_prefactor_over_the_top_at_300_°C_per_s": "1.3e+12", "log10_rate_constant_per_s": {"rev-vdW-DF2": [8.3, 9.0, 9.5], "r²SCAN+rVV10": [8.3, 9.0, 9.5], "optB88-vdW": [7.8, 8.5, 9.1], "RPBE": [6.5, 7.5, 8.2], "range": [1.8, 1.5, 1.3], "range_without_RPBE": [0.5, 0.5, 0.4]}}, "backward": {"rev-vdW-DF2_zero_point_change_to_the_top_eV": -0.03, "rev-vdW-DF2_prefactor_over_the_top_at_300_°C_per_s": "7.5e+12", "log10_rate_constant_per_s": {"rev-vdW-DF2": [10.0, 10.6, 10.9], "r²SCAN+rVV10": [10.0, 10.5, 10.9], "optB88-vdW": [10.0, 10.6, 10.9], "RPBE": [10.4, 10.9, 11.2], "range": [0.4, 0.4, 0.3], "range_without_RPBE": [0.0, 0.1, 0.0]}}}, "in_rev-vdW-DF2": {"apart": {"CH3CH2C*": "C to 2 Mo and 1 Si", "CH3CHC*": "C to 2 Mo and 1 Si; C to 1 Mo", "H*": "H to 3 Mo"}, "along_the_path": {"before": {"eV_against_the_top_on_the_structures_mesh": -0.21, "parting_C2–H3_Å": 1.2, "bonded": "C to 2 Mo and 1 Si; C to 1 Mo; H to 1 Mo"}, "top": {"eV_against_the_top_on_the_structures_mesh": 0.0, "parting_C2–H3_Å": 1.65, "bonded": "C to 2 Mo and 1 Si; C to 1 Mo; H to 1 Mo"}, "after": {"eV_against_the_top_on_the_structures_mesh": -0.14, "parting_C2–H3_Å": 2.28, "bonded": "C to 2 Mo and 1 Si; C to 1 Mo; H to 1 Mo and 1 Si"}}, "at_the_top": {"bonds_to_the_slab_Å": {"C1–Si(s)": [1.86], "C1–Mo(s)": [2.16, 2.23], "C2–Mo(s)": [2.42], "H3–Mo(s)": [1.8]}, "own_bonds_Å": {"C1–C2": 1.43, "C2–H4": 1.1, "C2–C5": 1.52, "C5–H6": 1.1, "C5–H7": 1.1, "C5–H8": 1.1}, "bader_charge_e": -1.33, "bader_charges_e": {"C1": -1.18, "C2": -0.07, "H3": -0.18, "H4": 0.04, "C5": 0.03, "H6": 0.02, "H7": 0.01, "H8": 0.01}, "work_function_eV": {"clean": 4.7, "with_it": 4.4}, "d_band_centre_of_the_bonded_atoms_when_clean_eV": -0.28, "largest_move_of_a_slab_atom_Å": 0.18, "wavenumbers_cm-1": "778i 114 133 202 259 304 451 512 550 655 912 968 1041 1067 1214 1332 1356 1427 1432 1648 2932 2957 2997 3011", "structure_Å": "C1 0.00 0.00 1.00; C2 1.03 -0.39 1.90; H3 2.40 -0.90 1.13; H4 0.92 -1.38 2.37; C5 1.73 0.62 2.79; H6 1.07 0.87 3.64; H7 2.67 0.23 3.19; H8 1.94 1.55 2.24; Mo(s) -1.40 -0.75 -0.47; Mo(s) 1.62 -0.53 -0.44; Si(s) -0.02 1.58 0.02"}}, "run_times": ["a search for a fragment's poses with the learned potential PET-MAD (80 atoms): 338 s on 16 vCPUs (AMD EPYC).", "a search for a step's saddles with the learned potential PET-MAD (80 atoms): 777 s on 16 vCPUs (AMD EPYC).", "rev-vdW-DF2 search for a saddle and its ends in our DFT code, with the learned potential PET-MAD choosing the steps (80 atoms): 668 s on 16 vCPUs (Intel Xeon).", "rev-vdW-DF2 relaxation of a slab in our DFT code (72 atoms): 31 s on 16 vCPUs (AMD EPYC).", "rev-vdW-DF2 single point on a slab in our DFT code, with a search for lower electronic states, 3 runs (72 to 80 atoms): 15 to 272 s each on 16 vCPUs (AMD EPYC).", "r²SCAN+rVV10 single point on a slab in our DFT code, with a search for lower electronic states, 2 runs (72 to 80 atoms): 108 to 409 s each on 16 vCPUs (AMD EPYC, Intel Xeon).", "optB88-vdW single point on a slab in our DFT code, with a search for lower electronic states, 2 runs (72 to 80 atoms): 43 to 94 s each on 16 vCPUs (AMD EPYC, Intel Xeon).", "RPBE single point on a slab in our DFT code, with a search for lower electronic states, 2 runs (72 to 80 atoms): 35 to 108 s each on 16 vCPUs (AMD EPYC, Intel Xeon).", "searches for saddles and their ends with a learned potential, and not DFT (80 atoms): 6 s on one shared H100.", "rev-vdW-DF2 force constants of an adsorbate by finite differences in our DFT code, 2 runs (80 atoms): 342 to 394 s each on 16 vCPUs (AMD EPYC)."]}